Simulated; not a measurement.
{"formula": "ZrNi2ZnAl4", "space_group": "I4/mmm", "property": "plasma frequency and Fermi velocity", "method": {"name": "r²SCAN", "program": "The DFT code and BoltzTraP2 26.3.1", "known_error": "In our tests on 28 metals, its plasma frequencies missed the measured ones by 13% in the median and were mostly too high, most of all in the magnets Fe and FeSn, at 1.7 and 2.6 times the measured."}, "notes": ["BoltzTraP2 interpolated the bands from 161 irreducible k-points. The sums over the Fermi surface are at 300 K, without spin–orbit coupling. The plasma frequency is Drude's, unscreened. All electrons are taken to have one mean free path λ, which isn't calculated. Correlations that make electrons heavier are left out."], "values": {"plasma_frequency_eV": 4.42, "rms_fermi_velocity_1e5_m_per_s": 5.19, "resistivity_times_mean_free_path_1e-16_ohm_m2": 13.5, "lowest_plasma_frequency_eV": 3.45, "highest_plasma_frequency_eV": 4.83, "resistivity_times_mean_free_path_along_best_axis_1e-16_ohm_m2": 11.1, "resistivity_times_mean_free_path_along_worst_axis_1e-16_ohm_m2": 23.9}, "structure": {"cell": {"a": 3.989, "c": 14.46}, "sites": [["Zr", "2a", 0, 0, 0], ["Ni", "4e", 0, 0, 0.2381], ["Zn", "2b", 0, 0, 0.5], ["Al", "8g", 0, 0.5, 0.1468]], "relaxed_in": "r²SCAN", "starting_structure": "a calculated one, made by putting other elements into a structure from the Materials Project or the Crystallography Open Database and relaxing it with the learned potential PET-OMat"}, "ground_state": {"method": "r²SCAN", "program": "dft", "energy_above_hull_meV_per_atom": 35, "magnetic_order": "none"}, "notes_on_the_results": {"notes": ["The plasma frequency is 4.83 eV in the ab plane and 3.45 along c, with a root mean square of 4.42. On their own k-mesh, these sums have 0.40 states per eV and atom at the Fermi level.", "The resistivity times λ is 11.1 × 10⁻¹⁶ Ω m² in the ab plane and 23.9 along c, with a harmonic mean of 13.5."]}, "run_times": {"this_property": ["r²SCAN single point with band energies, 2 runs (8 atoms, 400 k-points): 13 s (bands at 87 k-points) and 13 s (bands at 161 k-points) on 4 vCPUs (AMD EPYC).", "r²SCAN single point with band energies (8 atoms, 400 k-points, bands at 320 k-points): 10 s on 16 vCPUs (AMD EPYC).", "BoltzTraP2, band interpolation and Boltzmann transport, 2 runs (8 atoms, 5 bands): 5 s (87 irreducible k-points) and 5 s (161 irreducible k-points) on 4 vCPUs (AMD EPYC).", "Together these used 5.1 vCPU-minutes."]}}